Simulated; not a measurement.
{"formula": "SrGeO4H2", "space_group": "I-42d", "property": "second-order optical susceptibility", "method": {"name": "r²SCAN perturbation theory to third order, for the electrons at low frequency with the ions held", "program": "The DFT code, with our own scripts for the figures over directions", "known_error": "In our tests on 17 crystals with gaps over 1.5 eV in r²SCAN, a main entry was typically 15% from the one measured with infrared light and at worst 3 times it, in NaNO₂, and small entries were far rougher."}, "notes": ["The response has local fields but no excitons, and keeps r²SCAN's own gap, which is about 5.0 eV on its k-mesh, though a mesh can miss the band edges.", "d is half of χ⁽²⁾, in Voigt's notation with x, y and z along a, b and c. Symmetry, and Kleinman's at low frequency, gives the entries that aren't listed, and all change sign in the inverted crystal.", "A powder's d is Kurtz and Perry's root mean square over orientations, which ignores phase matching. The largest d is a size, without its sign.", "Miller's ratio is the powder's d over the cube of the mean linear susceptibility.", "The groups that contain hydrogen are held in one orientation here. In a real crystal such groups often turn or are disordered, which can average their share of the effect away.", "The remaining notes are on the crystal's structure and ground state.", "A real form can lie above another if it is made at high pressure or temperature. DFT can also misrank two forms, as r²SCAN puts rutile above anatase, and hcp Co above bcc.", "The gap in r²SCAN is typically 20 to 30% too narrow, by our tests."], "caution": "Some of these results are doubtful; see the notes after them.", "values": {"powder_d_pm_per_V": 0.49, "largest_d_with_pump_and_harmonic_polarised_alike_pm_per_V": 0.67, "light_polarised_for_that_d": "at θ = 55° from z and φ = 45° from x", "d_pm_per_V": {"d14": -0.58}, "refractive_indices_for_light_polarised": {"across c": 1.726, "along c": 1.685}, "miller_ratio_pm_per_V": 0.068}, "structure": {"cell": {"a": 7.329, "c": 6.723}, "sites": [["Sr", "4a", 0, 0, 0], ["Ge", "4b", 0, 0, 0.5], ["O", "16e", 0.0871, 0.172, 0.3438], ["H", "8d", 0.6747, 0.25, 0.125]], "relaxed_in": "r²SCAN", "starting_structure": "a calculated one from the Materials Project"}, "ground_state": {"method": "r²SCAN", "program": "dft", "energy_above_hull_meV_per_atom": 16, "magnetic_order": "none"}, "notes_on_the_results": {"notes": ["A vibration at Γ is imaginary, at 791i cm⁻¹, so in r²SCAN the crystal would distort, unless zero-point motion or heat holds it. The values are for the structure as it stands.", "The remaining notes are on the crystal's structure and ground state.", "The crystal lies 16 meV per atom above another structure of this formula, one from our own calculations in space group Cc."]}, "run_times": {"this_property": ["r²SCAN DFPT Raman tensors and χ⁽²⁾ with their ground state (16 atoms, 3×3×3 k-mesh, further k-points of its own for the field's response): 32 s on 16 vCPUs (AMD EPYC)."]}}